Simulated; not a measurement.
{"property": "core-level binding energies and their shifts (XPS)", "surface": "bare cubic TaN(100), distorted", "species": "pyrrole (pyrrole), adsorbed whole. 2 of its C are each bonded to 1 Ta of the surface; its N is bonded to 1 Ta of the surface.", "series": ["Core levels after adsorption of aromatic rings on bare cubic TaN(100), distorted, changing the ring", "Core levels after adsorption of pyrrole on the bare (100) faces of cubic nitrides and carbides, changing the compound"], "slab": "The slab was cut from the bulk crystal, with 3 atomic layers. The lowest is held at the bulk's places. The best arrangements from annealing with the learned potential PET-MAD-S were at most 0.01 eV lower in DFT. Here its cell has 48 Ta, 49 N, 4 C and 5 H in all, on 1.54 nm², which makes 0.65 of the added species per nm². Real cubic TaN has vacancies. This perfect, thin slab distorts, which lifts one top N in four and lowers the energy by about 0.17 eV for each top Ta. That pattern is this cell's, not a measured one, and an adsorbate can change it. The clean face is metastable, as a rearranged form of a slab of 64 atoms lies about 0.9 eV lower in r²SCAN+rVV10.", "definition": "A binding energy is the energy that takes one electron out of that atom's core shell, with the other electrons relaxed and the nuclei held, as in the main line of an X-ray photoelectron spectrum (XPS). It counts from the Fermi level. For a shift from a gas, the clean face's work function is added. A shift is this line less the other, so that a positive one is a higher binding energy. Its initial-state part is the change in the depth of the shell's Kohn–Sham level without a hole, and its final-state part is the rest, which is negative where the hole is better screened. Satellites, multiplets and vibrations are left out.", "method": "Plane-wave PAW DFT in VASP 6.6.1, in r²SCAN, RPBE and PBEsol, all on that one structure, with a cutoff of 450 eV, real-space projectors, Gaussian smearing of 0.15 eV, a Γ-centred 3×3 mesh, and the Coulomb kernel cut off across the vacuum. The PAW files are Ta_pv, N_GW, C and H. Each energy is the difference of two self-consistent total energies, with and without the hole (ΔSCF). The hole is spherical and has no spin, and the rest of the core is frozen. The runs have no spin. The electron goes to the Fermi level. Our own classical correction, for a charge and its mirror image with the calculated dipole, takes out the repulsion of the hole's periodic images. Charges are Bader's, from critic2, and count the hole's own. They're only a rough guide to a shift, since a hole makes its atom's basin swell, and the border between two atoms of one element moves easily. So a species' gain of Bader electrons overstates what the hole draws from the slab, most of all where its atom is bonded to the surface. A bond here is a distance within about 0.4 Å of the sum of two covalent radii.", "scale": "The calculation gives only differences, so each functional is made to match one measured line of each element, which no shift depends on: N 1s at 405.52 eV in NH3 gas (as given by Jana and Herbert, 2023); C 1s at 290.84 eV in CH4 gas (as given by Wang and Chong, 2025); Ta 4f7/2 at 21.6 eV from the Fermi level in tantalum (as given by the X-Ray Data Booklet).", "known_errors": "Our lab check was on faces of metals, clean and with atoms or small molecules. r²SCAN missed 19 measured shifts of the substrate's own top atoms by 0.07 eV on average, or 20% of their mean size (RPBE by 0.06 eV and PBEsol by 0.06 eV), and by 0.1 at most, and had the right sign in 15 of the 15 of 0.2 eV or more. It missed 34 binding energies by 0.20 eV on average, or 0.05% (RPBE by 0.26 eV and PBEsol by 0.27 eV), and by 0.7 at most. In a change of those from one species or surface to another it missed by 0.29 eV, or 23% of the changes' mean size. That met our own marks. It had no case like this one, with such a species on this sort of substrate, so these values' errors may be larger. The scale of Ta is set in a metallic crystal, and carries over to other materials less well. On such scales r²SCAN's binding energies of gases were off from measurements by -0.1 to +0.1 eV for Sn, -1.2 to -0.3 eV for Ti, -1.1 to -0.3 eV for Cr, +0.3 to +0.4 eV for Fe and +0.2 to +0.9 eV for Co (at most 0.3%), and no other element was tested. A distance between such a line and another element's has that error too, and shifts between like compounds should be surer. On the molecules by which we chose the PAW files, r²SCAN's shifts differed on average from those of all-electron PySCF, whose whole core relaxes, by 0.04 eV for N (1%; 8 molecules; 0.02 eV in the final-state part alone), 0.05 eV for C (1%; 10 molecules; 0.03 eV in the final-state part alone) and 0.19 eV for Ta (6%; 3 molecules; 0.07 eV in the final-state part alone). In tests on Al, Cu or Ru, a line moved by 0.02 eV on average and 0.07 at most with the holes twice as far apart, at the same coverage (6 holes, in PBEsol); by 0.01 eV on average and 0.02 at most with a finer k-mesh (6 holes, in PBEsol); by 0.04 eV on average and 0.14 at most with a cutoff of 600 eV and exact projectors (6 holes, in r²SCAN). At the top of a tall species the holes' distance moved one by 0.11 eV. No thicker slab of a metal was tested. No shift of a surface species from a free molecule was checked against measurements, and such a one also has the error of the face's vacuum level. The lines are for this coverage, and include the field of the species in the other cells. In three PBEsol tests outside metals, a quarter of the coverage moved a line by 0.14 to 0.37 eV, or 14 to 27% of the species' change to the vacuum level. A line also depends on its structure: bonds 0.02 Å shorter moved one molecule's Hf 4f by 0.22 eV.", "substrate": {"about": "Its own lines are of a hole in a supercell of 128 atoms of the bulk crystal, at the slab's calculated lattice. The scales' crystals have lattices of their own, so even a pure metal's line can differ a little from the one that sets its scale.", "doubt": "Ta's levels in the clean slab's middle lie 0.8 eV higher than the bulk's, from the Fermi level in r²SCAN. So the slab is probably too thin, or too distorted, and its lines and shifts may be off by as much.", "binding_energy_eV": {"Ta 4f7/2": {"r²SCAN": 24.02, "RPBE": 23.92, "PBEsol": 23.89}, "N 1s": {"r²SCAN": 398.42, "RPBE": 398.45, "PBEsol": 398.64}}, "clean_face's_work_function_eV": {"r²SCAN": 3.28, "RPBE": 3.18, "PBEsol": 3.49}, "work_function_with_the_species_in_r²SCAN_eV": 3.03}, "lines": [{"line": "N 1s", "atom": "N1", "which_is": "N in pyrrole, bonded to H and 2 C, and to Ta of the surface", "atoms_like_it_with_itself": 1, "bond_lengths_ang": {"H": [1.02], "C": [1.55, 1.55], "surface Ta": [2.27]}, "height_over_the_clean_face's_outermost_heavy_atom_ang": 1.4, "binding_energy_eV": {"r²SCAN": 400.01, "RPBE": 400.0, "PBEsol": 400.08}, "shifts": [{"from": "the substrate's own line", "eV": {"r²SCAN": 1.59, "RPBE": 1.55, "PBEsol": 1.44}, "initial-state_part_in_r²SCAN_eV": 0.23, "final-state_part_in_r²SCAN_eV": 1.36}, {"from": "free pyrrole's N bonded to H and 2 C", "eV": {"r²SCAN": -2.88, "RPBE": -2.9, "PBEsol": -2.67}, "initial-state_part_in_r²SCAN_eV": -0.08, "final-state_part_in_r²SCAN_eV": -2.8}], "in_r²SCAN": {"bader_charge_without_and_with_the_hole_e": [-1.06, -1.12], "species'_gain_of_bader_electrons_with_the_hole": 0.57, "correction_for_the_hole's_images_already_included_eV": -0.01}}, {"line": "C 1s", "atom": "C2", "which_is": "C in pyrrole, bonded to H, C and N, and to Ta of the surface", "atoms_like_it_with_itself": 2, "bond_lengths_ang": {"H": [1.1], "C": [1.48], "N": [1.55], "surface Ta": [2.29]}, "height_over_the_clean_face's_outermost_heavy_atom_ang": 1.5, "binding_energy_eV": {"r²SCAN": 284.99, "RPBE": 284.98, "PBEsol": 285.05}, "shifts": [{"from": "free pyrrole's C bonded to H, N and C", "eV": {"r²SCAN": -2.49, "RPBE": -2.51, "PBEsol": -2.3}, "initial-state_part_in_r²SCAN_eV": 0.06, "final-state_part_in_r²SCAN_eV": -2.55}], "in_r²SCAN": {"bader_charge_without_and_with_the_hole_e": [-0.04, -0.83], "species'_gain_of_bader_electrons_with_the_hole": 0.6, "range_of_the_like_atoms'_initial-state_shifts_from_this_one_eV": [0.0, 0.06], "correction_for_the_hole's_images_already_included_eV": -0.01}}, {"line": "C 1s", "atom": "C3", "which_is": "C in pyrrole, bonded to H and 2 C", "atoms_like_it_with_itself": 2, "bond_lengths_ang": {"H": [1.08], "C": [1.35, 1.48]}, "height_over_the_clean_face's_outermost_heavy_atom_ang": 2.0, "binding_energy_eV": {"r²SCAN": 284.66, "RPBE": 284.59, "PBEsol": 284.66}, "shifts": [{"from": "free pyrrole's C bonded to H and 2 C", "eV": {"r²SCAN": -1.95, "RPBE": -2.05, "PBEsol": -1.83}, "initial-state_part_in_r²SCAN_eV": 0.89, "final-state_part_in_r²SCAN_eV": -2.84}], "in_r²SCAN": {"bader_charge_without_and_with_the_hole_e": [-0.06, -1.29], "species'_gain_of_bader_electrons_with_the_hole": 0.67, "range_of_the_like_atoms'_initial-state_shifts_from_this_one_eV": [0.0, 0.08], "correction_for_the_hole's_images_already_included_eV": -0.01}}, {"line": "Ta 4f7/2", "atom": "Ta4", "which_is": "surface Ta bonded to 5 N, and to C of the species", "atoms_like_it_with_itself": 2, "bond_lengths_ang": {"N": [2.19, 2.19, 2.22, 2.3, 2.35], "species C": [2.29]}, "height_over_the_clean_face's_outermost_heavy_atom_ang": -0.5, "binding_energy_eV": {"r²SCAN": 23.75, "RPBE": 23.58, "PBEsol": 23.54}, "shifts": [{"from": "the substrate's own line", "eV": {"r²SCAN": -0.27, "RPBE": -0.33, "PBEsol": -0.36}, "initial-state_part_in_r²SCAN_eV": -0.4, "final-state_part_in_r²SCAN_eV": 0.13}], "in_r²SCAN": {"bader_charge_without_and_with_the_hole_e": [1.92, 1.41], "range_of_the_like_atoms'_initial-state_shifts_from_this_one_eV": [0.0, 0.18], "correction_for_the_hole's_images_already_included_eV": 0.0}}, {"line": "Ta 4f7/2", "atom": "Ta5", "which_is": "surface Ta bonded to 5 N, and to N of the species", "atoms_like_it_with_itself": 1, "bond_lengths_ang": {"N": [2.2, 2.23, 2.23, 2.25, 2.29], "species N": [2.27]}, "height_over_the_clean_face's_outermost_heavy_atom_ang": -0.6, "binding_energy_eV": {"r²SCAN": 23.88, "RPBE": 23.73, "PBEsol": 23.69}, "shifts": [{"from": "the substrate's own line", "eV": {"r²SCAN": -0.14, "RPBE": -0.18, "PBEsol": -0.2}, "initial-state_part_in_r²SCAN_eV": -0.23, "final-state_part_in_r²SCAN_eV": 0.09}], "in_r²SCAN": {"bader_charge_without_and_with_the_hole_e": [1.92, 1.42], "correction_for_the_hole's_images_already_included_eV": 0.0}}], "agreement_of_the_functionals": {"shifts_whose_sign_they_agree_on": 6, "shifts_whose_sign_they_disagree_on": 0, "their_mean_span": "0.16 eV, or 10% of the shifts' mean size"}, "clean_face's_top_atoms'_binding_energies_in_r²SCAN_eV": ["N bonded to 5 Ta, 0.0 Å deep: 397.65", "Ta bonded to 5 N, 0.7 Å deep: 23.85", "N bonded to 5 Ta, 0.6 Å deep: 397.33"], "structure": {"about": "In Å, with z along the outward normal. The atoms with lines are numbered, and the rest of the species and the slab's nearest atoms follow.", "cell_ang": [[12.409, 0.0, 0.0], [0.0, 12.409, 0.0], [0.0, 0.0, 18.0]], "atoms": ["N1 0.00 0.00 0.00", "C2 -0.21 -1.53 0.10", "C3 1.12 -2.03 0.51", "Ta4 -0.80 -2.27 -1.98", "Ta5 -0.79 0.60 -2.05", "C 2.05 -1.05 0.53", "C 1.52 0.26 0.09", "H 3.09 -1.18 0.83", "H 1.29 -3.05 0.82", "H -0.99 -1.73 0.85", "H -0.43 0.44 0.81", "H 1.72 1.07 0.80", "N -2.42 -0.83 -1.69", "N 0.88 -0.89 -2.22", "N -2.24 -3.94 -1.77", "N -0.78 0.87 -4.26", "N -2.25 2.26 -1.76", "N 0.77 2.29 -2.00", "N -0.75 -2.55 -4.27", "Ta 2.37 0.74 -2.03", "N 0.81 -3.98 -2.01", "Ta -2.15 -0.85 -4.04", "N 3.92 -0.87 -1.86", "Ta -3.77 -2.43 -2.15", "Ta -3.76 0.75 -2.15", "Ta 2.46 -2.51 -2.10", "Ta 0.65 -0.83 -4.30", "Ta -2.44 2.25 -4.13", "Ta -2.44 -3.94 -4.14", "Ta 0.95 2.22 -4.22", "Ta 0.95 -3.95 -4.23", "Ta -0.87 3.91 -2.12", "Ta -0.87 -5.61 -2.12", "N 3.92 2.23 -1.55", "N 3.93 -3.98 -1.42"]}, "run_times": ["the ground state of a slab in VASP, in PBEsol and then RPBE and then r²SCAN (106 atoms): 1,979 s on 16 vCPUs (AMD EPYC).", "a core hole of a slab in VASP, in PBEsol and then RPBE and then r²SCAN, 5 runs (106 atoms): 1,727 to 3,689 s each on 16 vCPUs (AMD EPYC)."]}